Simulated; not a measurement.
{"formula": "MnPd4Sb", "space_group": "C2/m", "property": "Mössbauer parameters", "of": {"nucleus": "121Sb"}, "method": {"name": "r²SCAN", "program": "dft", "known_error": "In our tests its isomer shifts missed 16 measured ones by 0.5 mm/s on average, and its quadrupole couplings missed 83 measured ones of various elements, three of them Sb's, by 10% in the median."}, "notes": ["The parameters are for atoms at rest. Velocities are for the γ ray of 37.13 keV. The coupling is eQVzz, for the ground level's tabulated quadrupole moment Q of −543 mb (Stone, IAEA, INDC(NDS)-0833, 2021).", "The hyperfine field rests on the calculated magnetic order, leaves out its orbital and dipolar parts, and isn't given as a value. At Sb in Pd₂MnSb it was 15% too large (Phys. Rev. C 13, OSTI 7362589).", "The isomer shift is against InSb, from the density at the nucleus by a straight line that is fitted to the measured shifts of 16 sites. In our tests that line put InSb itself at +0.47 mm/s, and not at zero. How well it ranks similar crystals hasn't been tested.", "Spin–orbit coupling is left out, which can move the gradients at and beside Sb. In our tests it moved some heavy elements' by next to nothing, and Bi's in Bi₂Se₃ by over half.", "The gradients are those of the magnetic state, whose order, uneven filling of the orbitals or slight distortion can give a site a gradient or an asymmetry that the structure's symmetry forbids.", "The remaining notes are on the crystal's structure and ground state.", "r²SCAN can give a metal moments that are too large, or that the real one lacks, and can choose the wrong order."], "structure": {"cell": {"a": 4.619, "b": 9.034, "c": 4.623, "beta": 99.06}, "sites": [["Mn", "2a", 0, 0, 0], ["Pd", "4g", 0, 0.3402, 0], ["Pd", "4h", 0, 0.1586, 0.5], ["Sb", "2d", 0, 0.5, 0.5]], "relaxed_in": "r²SCAN", "starting_structure": "a calculated one from the Alexandria database"}, "values": {"sites": {"Sb": {"isomer_shift_mm_per_s": 1.97, "quadrupole_coupling_mm_per_s": -1.64, "Vzz_1e21_V_per_m2": 3.73, "asymmetry": 0.39, "Vzz_axis": "along b", "contact_hyperfine_field_T": null}}}, "ground_state": {"method": "r²SCAN", "program": "dft", "energy_above_hull_meV_per_atom": 48, "magnetic_order": "antiferromagnetic"}, "notes_on_the_results": {"notes": ["At Sb the calculation gives a contact hyperfine field of zero.", "By Löwdin's projections, Sb's valence shell holds 1.55 s and 3.42 p electrons, of which the p orbital along the axis of Vzz holds 1.11 electrons, and the two across it 1.16 each on average. These counts move charge from anions to cations, so they compare only between sites with like neighbours, and to about 0.03 electron. In our tests an imbalance of under 0.2 electron followed the gradient poorly. In a few test crystals an s electron was worth about −19 mm/s of shift, and a p electron +1."]}, "run_times": {"this_property": ["r²SCAN single point with electric field gradients, 2 runs (12 atoms, spin-polarised): 35 s (480 k-points) and 60 s (1,080 k-points) on 16 vCPUs (AMD EPYC).", "r²SCAN single point (12 atoms, 480 k-points, spin-polarised): 43 s on 16 vCPUs (AMD EPYC).", "Together these used 37 vCPU-minutes."]}}